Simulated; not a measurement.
{"formula": "Ti", "space_group": "P6_3/mmc", "property": "dilute substitutional solute", "of": {"solute": "V"}, "method": {"name": "r²SCAN supercell, relaxed in a fixed cell and corrected for its strain", "program": "dft", "known_error": "In pure non-magnetic metals, plain r²SCAN missed 22 measured heats of solution by 0.13 eV on average and up to 0.5, 32 changes of volume by 0.6 Å³ and up to 3.8, with transition metals' the worst, and 18 bindings with a vacancy by 0.07 eV and up to 0.2, and all three heats at saturation were 0.3 to 0.7 eV too high."}, "notes": ["One atom of V took the place of one of Ti in a supercell of 48 atoms that repeats every 9.3 Å, and the atoms were relaxed in the fixed cell.", "No site between the atoms was calculated. Each relaxation kept its starting symmetry, so a lower form with less would have been missed. Zero-point motion and the entropy of vibrations are left out.", "The remaining notes are on the crystal's structure and ground state.", "A real form can lie above another if it is made at high pressure or temperature. DFT can also misrank two forms, as r²SCAN puts rutile above anatase, and hcp Co above bcc."], "caution": "The crystal's structure or ground state is in some doubt; see the notes after the results.", "values": {"replaces": "Ti", "heat_of_solution_from_its_element_eV": 0.44, "heat_of_solution_at_saturation_eV": 0.44, "change_of_volume_Å3_per_solute_atom": -2.2, "solute_moment_μB": 1.8}, "structure": {"cell": {"a": 2.936, "c": 4.638}, "sites": [["Ti", "2c", "1/3", "2/3", 0.25]], "relaxed_in": "r²SCAN", "starting_structure": "a measured one from the Crystallography Open Database"}, "ground_state": {"method": "r²SCAN", "program": "dft", "energy_above_hull_meV_per_atom": 22, "magnetic_order": "none"}, "notes_on_the_results": {"notes": ["Its heat of solution is 0.44 eV, counted from bcc V (space group Im-3m). None of the compounds of V that were calculated would form first, so the heat at saturation is the same. The higher that is, the less dissolves.", "Relaxing moves the nearest atoms: 12 Ti by 0.02 Å inwards on average. By the cell's stress and the host's bulk modulus, each atom of V would shrink the crystal by 2.2 Å³, or 13% of a mean atom's volume. The V has a moment of 1.78 μB. A real solute's may fluctuate or be screened, which this calculation can't show, and its size and heat depend on it. The cell has a net moment of 1.20 μB, along the solute's. The host's largest moments, up to 0.30 μB, are on 1 Ti at 4.6 Å from the solute's site.", "The remaining notes are on the crystal's structure and ground state.", "The crystal lies 22 meV per atom above another structure of this formula, one from the Materials Project in space group P6/mmm."]}, "run_times": {"this_property": ["Choice of a supercell: 3 s on 16 vCPUs (AMD EPYC).", "r²SCAN single point, 3 runs (2 atoms, 6,048 k-points): 6 to 9 s each on 4 vCPUs (AMD EPYC), summing to 24 s.", "r²SCAN single point, 2 runs (48 atoms, spin-polarised): 78 s (3×3×3 k-mesh) and 5.5 min (252 k-points) on 16 vCPUs (AMD EPYC).", "r²SCAN relaxation in a fixed cell, 3 runs (48 atoms, 3×3×3 k-mesh): from 27 s (4 steps) to 86 s (spin-polarised, 4 steps) on 16 vCPUs (AMD EPYC), summing to 2.4 min.", "Together these used 2.5 vCPU-hours.", "Its runs, timed or not, include those on the perfect crystal, but not any shared ones behind its elements' energies and its competing phases."]}}